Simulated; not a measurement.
{"formula": "C34H26", "space_group": "P-1", "property": "effective masses", "method": {"name": "r²SCAN+rVV10 without spin–orbit coupling or phonons, as the bare bands' conductivity masses, averaged over each edge's carriers at 300 K", "program": "The DFT code and BoltzTraP2 26.3.1", "known_error": "We have no test on crystals of molecules, whose masses depend strongly on the functional, and whose real carriers often hop as small polarons."}, "notes": ["A carrier's mass is the harmonic mean over directions.", "The distance to the next band is the least at one k-point, among the states within 0.1 eV of the edge.", "Values are capped at 50 mₑ. A heavier mass is only rough, and the interpolation's noise can make it far too light.", "Coordinates of k are in the reciprocal axes of the conventional cell."], "caution": "The crystal's structure or ground state is in some doubt; see the notes after the results.", "values": {"electron_mass_mₑ": 2.7, "electron_masses_by_direction_mₑ": {"at 16° from a": 1.0, "at 17° from the normal to the ac plane": 8.9, "normal to the ab plane": "over 50"}, "electron_density_of_states_mass_mₑ": 4.6, "effective_density_of_conduction_states_at_300_K_per_cm3": 2.5e+20, "conduction_bottom_at": "zone-boundary point k = (0.5, 0.5, 0.5)", "distance_to_the_next_conduction_band_eV": 0.81, "hole_mass_mₑ": 1.1, "hole_masses_by_direction_mₑ": {"at 16° from [110]": 0.44, "at 8° from [1−10]": 3.0, "normal to the ab plane": "over 50"}, "hole_density_of_states_mass_mₑ": 2.4, "effective_density_of_valence_states_at_300_K_per_cm3": 9.3e+19, "valence_top_at": "Γ", "distance_to_the_next_valence_band_eV": 0.96}, "structure": {"cell": {"a": 6.653, "b": 7.707, "c": 11.236, "alpha": 80.5, "beta": 83.38, "gamma": 82.79}, "sites": [["C", "2i", 0.011, 0.0366, 0.3724], ["C", "2i", 0.0253, 0.0895, 0.2396], ["C", "2i", 0.0574, 0.2182, -0.0091], ["C", "2i", 0.1303, 0.7676, 0.941], ["C", "2i", 0.1424, 0.0638, 0.5629], ["C", "2i", 0.149, 0.0957, 0.4363], ["C", "2i", 0.1466, 0.8311, 0.8177], ["C", "2i", 0.1347, 0.5531, 0.3446], ["C", "2i", 0.2135, 0.0747, 0.1699], ["C", "2i", 0.2293, 0.1392, 0.0465], ["C", "2i", 0.2132, 0.4967, 0.2355], ["C", "2i", 0.2538, 0.6361, 0.4067], ["C", "2i", 0.2717, 0.1489, 0.6259], ["C", "2i", 0.414, 0.5199, 0.1912], ["C", "2i", 0.4336, 0.2336, 0.5758], ["C", "2i", 0.4526, 0.6683, 0.3602], ["C", "2i", 0.4673, 0.3958, 0.7475], ["H", "2i", -0.02, 0.5329, 0.3814], ["H", "2i", 0.0666, 0.2662, 0.8944], ["H", "2i", 0.121, 0.432, 0.1865], ["H", "2i", 0.1919, 0.6819, 0.4911], ["H", "2i", 0.2267, 0.1475, 0.722], ["H", "2i", 0.2589, 0.1787, 0.3854], ["H", "2i", 0.2641, 0.7073, 0.9851], ["H", "2i", 0.2926, 0.8155, 0.7643], ["H", "2i", 0.3102, 0.3823, 0.7821], ["H", "2i", 0.3472, 0.0121, 0.2135], ["H", "2i", 0.376, 0.1273, -0.0068], ["H", "2i", 0.4907, 0.2275, 0.4817], ["H", "2i", 0.4789, 0.4698, 0.1088]], "relaxed_in": "r²SCAN+rVV10", "starting_structure": "a measured one from the Crystallography Open Database"}, "ground_state": {"method": "r²SCAN+rVV10", "program": "dft", "energy_above_hull_meV_per_atom": 163, "magnetic_order": "none"}, "notes_on_the_results": {"notes": ["Electrons, whose edge lies at the zone-boundary point k = (0.5, 0.5, 0.5): 1.02 mₑ at 16° from a, 8.88 at 17° from the normal to the ac plane and 91 normal to the ab plane, with a harmonic mean of 2.72. Their density-of-states mass, with all bands and valleys, is 4.58 mₑ. At the edge's own wavevector, the next band lies 1.00 eV higher. Among the states within 0.1 eV of the edge, that vertical distance falls to about 0.81 eV.", "Holes, whose edge lies at Γ: 0.44 mₑ at 16° from [110], 3.04 at 8° from [1−10] and 290 normal to the ab plane, with a harmonic mean of 1.14. Their density-of-states mass, with all bands and valleys, is 2.40 mₑ. At the edge's own wavevector, the next band lies 1.09 eV lower. Among the states within 0.1 eV of the edge, that vertical distance falls to about 0.96 eV.", "The remaining notes are on the crystal's structure and ground state.", "Its volume ends 8% smaller than in the measured structure from which it began. The calculation leaves out thermal and zero-point expansion.", "In our tests on crystals of molecules, so narrow a gap in r²SCAN+rVV10 was typically 25 to 40% narrower than HSE06's, which may itself be too narrow."]}, "run_times": {"this_property": ["r²SCAN+rVV10 single point with band energies, 5 runs (60 atoms, 18 k-points): from 25 s (bands at 55 k-points) to 64 s (bands at 320 k-points) on 16 vCPUs (Intel Xeon), summing to 3.8 min.", "BoltzTraP2, band interpolation and Boltzmann transport (60 atoms, 2 bands, 567 irreducible k-points): 4 s on 4 vCPUs (Intel Xeon).", "Together these used 61 vCPU-minutes."]}}